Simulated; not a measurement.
{"formula": "MgAu3Sn", "space_group": "Pmmn", "property": "plasma frequency and Fermi velocity", "method": {"name": "r²SCAN", "program": "The DFT code and BoltzTraP2 26.3.1", "known_error": "In our tests on 28 metals, its plasma frequencies missed the measured ones by 13% in the median and were mostly too high, most of all in the magnets Fe and FeSn, at 1.7 and 2.6 times the measured."}, "notes": ["BoltzTraP2 interpolated the bands from 1200 irreducible k-points. The sums over the Fermi surface are at 300 K, without spin–orbit coupling. The plasma frequency is Drude's, unscreened. All electrons are taken to have one mean free path λ, which isn't calculated. Correlations that make electrons heavier are left out."], "structure": {"origin_choice": 2, "cell": {"a": 4.342, "b": 5.711, "c": 8.056}, "sites": [["Mg", "2a", 0.25, 0.25, 0.0598], ["Au", "2b", 0.25, 0.75, 0.1417], ["Au", "4e", 0.25, 0.5099, 0.7399], ["Sn", "2a", 0.25, 0.25, 0.4375]], "relaxed_in": "r²SCAN", "starting_structure": "a calculated one from the Alexandria database"}, "values": {"plasma_frequency_eV": 5.77, "rms_fermi_velocity_1e5_m_per_s": 9.16, "resistivity_times_mean_free_path_1e-16_ohm_m2": 14.3, "lowest_plasma_frequency_eV": 5.22, "highest_plasma_frequency_eV": 6.51, "resistivity_times_mean_free_path_along_best_axis_1e-16_ohm_m2": 12.2, "resistivity_times_mean_free_path_along_worst_axis_1e-16_ohm_m2": 16.8}, "ground_state": {"method": "r²SCAN", "program": "dft", "energy_above_hull_meV_per_atom": 67, "magnetic_order": "none"}, "notes_on_the_results": {"notes": ["The plasma frequency is 6.51 eV along a, 5.51 along b and 5.22 along c, with a root mean square of 5.77. On their own k-mesh, these sums have 0.30 states per eV and atom at the Fermi level.", "The resistivity times λ is 12.2 × 10⁻¹⁶ Ω m² along a, 14.7 along b and 16.8 along c, with a harmonic mean of 14.3."]}, "run_times": {"this_property": ["r²SCAN single point with band energies, 8 runs (10 atoms, 224 k-points): from 12 s (bands at 192 k-points) to 36 s (bands at 320 k-points) on 16 vCPUs, summing to 3.3 min.", "BoltzTraP2, band interpolation and Boltzmann transport, 4 runs (10 atoms, 6 bands): from 12 s (75 irreducible k-points) to 18 s (472 irreducible k-points) on 4 vCPUs (AMD EPYC), summing to 59 s.", "Together these used 57 vCPU-minutes."]}}